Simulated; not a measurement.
{"formula": "Al2SnSe4", "space_group": "Cccm", "property": "Mössbauer parameters", "of": {"nucleus": "119Sn"}, "method": {"name": "r²SCAN+rVV10", "program": "dft", "known_error": "In our tests its isomer shifts missed 27 measured ones by 0.12 mm/s on average, and its splittings were typically a quarter off, and too large for tin(II)."}, "notes": ["The parameters are for atoms at rest. Velocities are for the γ ray of 23.87 keV. The splitting has the sign of eQVzz, for the excited level's tabulated quadrupole moment Q of −132 mb (Stone, IAEA, INDC(NDS)-0833, 2021).", "The isomer shift is against CaSnO₃ or SnO₂, from the density at the nucleus by a straight line that is fitted to the measured shifts of 27 sites. How well it ranks similar crystals hasn't been tested.", "Spin–orbit coupling is left out, which can move the gradients at and beside Sn. In our tests it moved some heavy elements' by next to nothing, and Bi's in Bi₂Se₃ by over half.", "Where the asymmetry is near 1, the signs and Vzz's axis say little.", "The remaining notes are on the crystal's structure and ground state.", "The gap in r²SCAN+rVV10 is typically 20 to 30% too narrow, by our tests."], "values": {"sites": {"Sn": {"isomer_shift_mm_per_s": 4.01, "quadrupole_splitting_mm_per_s": -0.26, "Vzz_1e21_V_per_m2": 2.76, "asymmetry": 0.9, "Vzz_axis": "along a"}}}, "structure": {"cell": {"a": 6.206, "b": 10.687, "c": 10.718}, "sites": [["Al", "8l", 0.0015, 0.2608, 0], ["Sn", "4a", 0, 0, 0.25], ["Se", "8k", 0.25, 0.25, 0.1713], ["Se", "8l", 0.2336, 0.9203, 0]], "relaxed_in": "r²SCAN+rVV10", "starting_structure": "a calculated one from the Alexandria database"}, "ground_state": {"method": "r²SCAN+rVV10", "program": "dft", "energy_above_hull_meV_per_atom": 27, "magnetic_order": "none"}, "notes_on_the_results": {"notes": ["By Löwdin's projections, Sn's valence shell holds 1.95 s and 1.50 p electrons, of which the p orbital along the axis of Vzz holds 0.48 electrons, and the two across it 0.51 each on average. These counts move charge from anions to cations, so they compare only between sites with like neighbours, and to about 0.03 electron. In our tests an imbalance of under 0.2 electron followed the gradient poorly. In a few test crystals an s electron was worth about +3.6 mm/s of shift, and a p electron −0.4."]}, "run_times": {"this_property": ["r²SCAN+rVV10 single point with electric field gradients (14 atoms, 108 k-points): 23 s on 4 vCPUs (AMD EPYC).", "r²SCAN+rVV10 single point (14 atoms, 108 k-points): 29 s on 4 vCPUs (AMD EPYC).", "Together these used 3.5 vCPU-minutes."]}}